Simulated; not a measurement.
{"material": "amorphous SiO₂/largely crystalline HfO₂ with an oxide layer of 75% Mo and 25% Ti", "family": "dipole layers between amorphous silica and largely crystalline hafnia", "design": {"dopant": "Mo", "codopant": "Ti", "share": 25}, "added_cations_1e14_per_cm2": {"Mo": 5.44, "Ti": 1.81}, "method": "Learned potentials made this structure. NEP89 quenched the two films, and PET-MAD relaxed them, and then, with every mass set to 25 u, melted the middle of the stack at 5000 K, held it at 3200 K for 4.5 ps, cooled it to 1400 K in 9 ps and then to 100 K, and relaxed it. r²SCAN at 500 eV (PAW, Γ point, dipole correction) then relaxed it for up to 12 steps, towards 0.12 eV/Å. Atoms tagged 0 stayed where the potentials put them, and those tagged 2 moved as one body. The undoped stacks' and crystalline oxides' values were calculated beforehand in the DFT code, with the same PAW files. A threshold shift is the vacuum step of a blank, which is the same stack with a layer of HfO₂, less this stack's.", "check_against_measurements": "This method missed its check: for six elements, differences between mean shifts were 0.32 V off, where 0.25 was allowed and predicting no change gives 0.44. That supports a large change's direction, and not its size. The other quantities are unchecked. No measured shift was compared for Mo. Measured with Ti alone, in other stacks: about +0.25 V for 1 nm of its oxide (Maeng et al., Applied Physics Letters 96, 082905, 2010).", "limits": "There is no silicon channel, gate metal or fixed charge, and the layer was put at the interface by hand. The potentials have no explicit long-range electrostatics. PET-MAD's energies favour large dipoles more than r²SCAN's do, so it probably exaggerates differences between layers. The slab's free faces can set its gap. The melt's height is fixed by an assumed volume for each oxide, which the added thickness mostly repeats.", "note": "This is one small glass. Its step scatters from glass to glass by 0.6 to 1.2 V, depending on the layer, so only the mean of many is a prediction. A state's shares are as the DFT code divides it among the atoms, and another division would give other shares.", "zero_of_the_shifts": "The blank only adds HfO₂ to HfO₂, which should shift nothing, yet its vacuum step lies 0.26 ± 0.05 V from that of the stack with no layer, for an unknown cause. So the zero of these shifts is unsure by about that much, and those from the blank were mostly more negative than the measured ones.", "threshold_shift_of_all_cells_V": {"mean": -0.298, "standard_error": 0.073, "cells": 119, "mean_from_the_stack_with_no_layer": -0.015}, "r2SCAN": {"vacuum_step_hafnia_less_silica_eV": -1.673, "slab_gap_eV": 2.958, "highest_filled_state_shares": {"O": 0.95, "Si": 0.0, "Hf": 0.04, "Ti": 0.0, "Mo": 0.0}, "lowest_empty_state_shares": {"O": 0.38, "Si": 0.01, "Hf": 0.02, "Ti": 0.1, "Mo": 0.51}, "threshold_shift_V": 0.308, "largest_force_left_eV_per_angstrom": 0.11, "dopants": {"Mo": {"effective_coordination_number": 4.03, "oxygen_bond_angstrom": 1.789, "share_of_its_oxygens_on_Si": 0.19, "share_of_its_oxygens_on_Hf": 0.27}, "Ti": {"effective_coordination_number": 4.06, "oxygen_bond_angstrom": 1.836, "share_of_its_oxygens_on_Si": 0.11, "share_of_its_oxygens_on_Hf": 0.0}}, "Si_O_Si_bridges": 45, "oxygens_on_one_Si": 6, "O_O_bonds": 0}, "structure_from_the_learned_potentials": {"cell_angstrom": [10.5, 10.5, 31.0], "elements": "O O O O O Si Si O Si Si Si Si O O O O O O Si O O O Si O Si Si O Si Si O O O O O O Si O O O O Si O O O O Si Si Si O O O Si Si Si O O O O O O O Si O O O Si O O Si Si O O Hf O O O Hf Hf O O O O Hf O O Hf O O Hf O Hf O O O Hf O O O O O Hf Hf O O O O O O O Hf O O O O O O O Hf Hf Hf Hf O O O O O Hf O O Hf Hf O O Hf Hf O O Hf Hf O Hf Hf O O O O O O O O O Ti Mo O Mo O O O O O Mo O Ti O O O O O Mo O O O Mo Mo", "tags": "000111011101001011000011101100111010001100010100101011000010011110001111122112112121112111222211122221122222211211121122211122222212112112111221111111111111111111111111111111", "positions_angstrom": [[0.65, 7.372, 8.868], [7.923, 1.244, 9.097], [8.606, 9.774, 6.084], [8.414, 2.955, 15.865], [3.144, 9.944, 10.769], [8.153, 6.374, 10.122], [7.054, 9.508, 6.527], [6.928, 5.845, 11.078], [8.191, 2.809, 9.463], [6.037, 4.452, 11.173], [3.577, 5.791, 7.459], [2.079, 9.323, 14.335], [9.646, 9.429, 8.392], [1.666, 3.479, 5.532], [8.885, 7.808, 10.376], [0.365, 2.667, 7.63], [1.54, 4.243, 10.591], [2.88, 6.411, 11.364], [6.63, 6.561, 7.262], [2.725, 1.775, 7.154], [2.504, 6.864, 6.86], [7.392, 6.573, 8.707], [2.369, 1.531, 12.772], [1.289, 1.111, 11.636], [5.258, 4.918, 14.007], [6.426, 0.661, 8.835], [5.49, 0.566, 10.132], [10.395, 4.183, 10.812], [10.016, 9.482, 6.824], [9.395, 3.806, 5.76], [9.639, 2.879, 10.2], [9.442, 5.368, 10.204], [2.514, 8.13, 13.329], [0.58, 0.2, 6.641], [5.274, 9.874, 12.406], [1.262, 1.297, 7.644], [8.175, 3.65, 8.073], [7.003, 2.709, 5.833], [6.935, 3.364, 10.369], [4.471, 4.468, 10.643], [0.353, 3.848, 6.484], [1.536, 0.612, 9.072], [5.041, 6.431, 7.551], [3.841, 1.603, 12.041], [3.737, 4.37, 6.713], [2.877, 6.604, 12.969], [5.783, 1.675, 6.142], [3.136, 2.977, 6.148], [6.427, 7.938, 15.406], [4.432, 2.27, 5.415], [2.464, 0.304, 13.82], [7.929, 3.869, 6.486], [2.959, 5.092, 10.426], [1.614, 10.468, 10.533], [6.676, 9.743, 8.1], [6.801, 7.912, 6.357], [5.627, 1.62, 7.777], [6.175, 0.134, 5.701], [4.329, 6.169, 13.562], [0.434, 5.36, 7.1], [0.163, 8.031, 6.407], [10.155, 8.455, 9.594], [0.545, 9.271, 10.664], [5.859, 4.116, 12.756], [0.532, 9.272, 14.759], [0.928, 6.899, 7.313], [2.892, 5.455, 8.891], [7.207, 5.324, 6.375], [4.447, 0.253, 11.316], [0.908, 4.199, 13.578], [1.919, 2.919, 13.455], [1.788, 5.566, 13.548], [10.408, 2.547, 20.089], [1.593, 0.094, 23.572], [10.337, 8.199, 25.582], [6.814, 6.434, 21.823], [6.832, 7.42, 19.882], [3.34, 1.51, 24.055], [9.847, 4.811, 17.645], [10.402, 1.283, 21.924], [6.842, 0.14, 25.527], [3.159, 9.272, 21.474], [10.338, 6.759, 24.058], [7.261, 4.993, 17.502], [5.012, 6.346, 19.864], [8.584, 4.993, 21.457], [5.089, 7.873, 23.768], [5.416, 8.808, 20.421], [1.636, 0.103, 21.479], [4.99, 1.2, 19.904], [5.09, 9.346, 25.157], [8.601, 5.345, 23.572], [3.34, 0.141, 25.528], [8.586, 7.871, 23.77], [3.363, 2.688, 20.008], [3.356, 1.322, 21.913], [8.672, 1.166, 20.034], [6.836, 8.199, 25.585], [5.089, 2.625, 23.765], [6.841, 5.39, 25.527], [5.09, 4.096, 25.155], [1.569, 5.161, 21.393], [8.833, 6.464, 15.893], [10.342, 5.39, 25.532], [3.34, 5.391, 25.53], [3.34, 8.201, 25.583], [8.601, 0.093, 23.572], [1.592, 5.343, 23.573], [10.342, 0.139, 25.53], [10.138, 7.625, 20.159], [10.368, 3.967, 21.626], [8.59, 2.622, 23.77], [3.387, 6.495, 21.941], [0.108, 9.316, 21.172], [1.071, 10.113, 17.203], [1.589, 7.872, 23.772], [8.593, 6.303, 19.895], [3.511, 7.676, 20.276], [3.338, 6.761, 24.057], [6.837, 6.76, 24.058], [1.59, 9.346, 25.157], [7.492, 1.257, 12.522], [6.902, 3.82, 21.782], [3.079, 9.122, 15.647], [5.094, 0.098, 23.572], [10.342, 2.949, 25.579], [8.59, 9.345, 25.157], [6.838, 2.95, 25.581], [1.593, 2.622, 23.768], [1.592, 4.095, 25.157], [8.773, 10.414, 21.47], [3.342, 2.95, 25.582], [8.198, 8.744, 20.583], [5.157, 5.022, 21.47], [6.839, 1.512, 24.056], [10.29, 6.478, 21.925], [8.734, 9.536, 16.4], [8.593, 4.095, 25.157], [4.944, 10.477, 21.432], [6.824, 0.905, 21.832], [6.843, 2.4, 20.185], [10.341, 1.509, 24.055], [5.091, 5.346, 23.571], [5.274, 9.778, 17.348], [3.316, 4.006, 21.575], [5.223, 3.658, 19.989], [2.984, 8.911, 18.698], [9.976, 2.274, 18.053], [6.496, 5.413, 14.916], [8.564, 3.649, 19.861], [7.025, 7.671, 17.819], [6.853, 9.333, 16.361], [7.173, 6.352, 16.381], [0.76, 7.305, 16.335], [6.909, 10.348, 13.251], [1.66, 1.3, 19.908], [2.084, 5.119, 16.605], [1.594, 6.789, 20.049], [1.573, 3.828, 19.791], [6.6, 0.127, 15.063], [3.739, 4.577, 16.695], [4.358, 3.968, 15.034], [0.17, 5.527, 16.296], [3.72, 3.424, 18.004], [3.207, 1.038, 17.387], [7.102, 2.36, 18.147], [10.028, 8.278, 18.317], [8.055, 9.129, 13.025], [8.563, 3.238, 17.51], [4.73, 5.941, 17.028], [10.28, 4.184, 12.423], [0.144, 4.271, 14.984], [10.458, 8.944, 16.626], [3.486, 9.888, 17.27]]}, "structure_after_r2SCAN": {"cell_angstrom": [10.5, 10.5, 31.0], "elements": "O O O O O Si Si O Si Si Si Si O O O O O O Si O O O Si O Si Si O Si Si O O O O O O Si O O O O Si O O O O Si Si Si O O O Si Si Si O O O O O O O Si O O O Si O O Si Si O O Hf O O O Hf Hf O O O O Hf O O Hf O O Hf O Hf O O O Hf O O O O O Hf Hf O O O O O O O Hf O O O O O O O Hf Hf Hf Hf O O O O O Hf O O Hf Hf O O Hf Hf O O Hf Hf O Hf Hf O O O O O O O O O Ti Mo O Mo O O O O O Mo O Ti O O O O O Mo O O O Mo Mo", "tags": "000111011101001011000011101100111010001100010100101011000010011110001111122112112121112111222211122221122222211211121122211122222212112112111221111111111111111111111111111111", "positions_angstrom": [[0.65, 7.372, 8.868], [7.923, 1.244, 9.097], [8.606, 9.774, 6.084], [8.735, 2.324, 16.054], [3.181, 9.905, 10.746], [8.147, 6.374, 10.129], [7.054, 9.508, 6.527], [6.915, 5.841, 11.081], [8.2, 2.808, 9.461], [6.045, 4.439, 11.181], [3.577, 5.791, 7.459], [2.224, 9.236, 14.527], [9.646, 9.429, 8.392], [1.666, 3.479, 5.532], [8.885, 7.807, 10.365], [0.365, 2.667, 7.63], [1.545, 4.266, 10.599], [2.939, 6.363, 11.46], [6.63, 6.561, 7.262], [2.725, 1.775, 7.154], [2.504, 6.864, 6.86], [7.392, 6.573, 8.707], [2.412, 1.417, 12.818], [1.344, 1.048, 11.659], [5.317, 4.775, 14.084], [6.426, 0.661, 8.835], [5.527, 0.543, 10.161], [10.405, 4.177, 10.835], [10.016, 9.482, 6.824], [9.395, 3.806, 5.76], [9.652, 2.883, 10.195], [9.433, 5.365, 10.264], [2.602, 8.019, 13.517], [0.58, 0.2, 6.641], [5.305, 9.771, 12.427], [1.262, 1.297, 7.644], [8.175, 3.65, 8.073], [7.003, 2.709, 5.833], [6.951, 3.35, 10.384], [4.484, 4.449, 10.642], [0.353, 3.848, 6.484], [1.536, 0.612, 9.072], [5.041, 6.431, 7.551], [3.895, 1.49, 12.12], [3.737, 4.37, 6.713], [2.936, 6.502, 13.079], [5.783, 1.675, 6.142], [3.136, 2.977, 6.148], [6.73, 7.584, 15.642], [4.432, 2.27, 5.415], [2.458, 0.196, 13.881], [7.929, 3.869, 6.486], [2.975, 5.096, 10.437], [1.648, 10.438, 10.52], [6.676, 9.743, 8.1], [6.801, 7.912, 6.357], [5.627, 1.62, 7.777], [6.175, 0.134, 5.701], [4.377, 6.041, 13.696], [0.434, 5.36, 7.1], [0.163, 8.031, 6.407], [10.156, 8.453, 9.59], [0.568, 9.252, 10.655], [5.886, 4.065, 12.761], [0.743, 9.134, 15.135], [0.928, 6.899, 7.313], [2.892, 5.455, 8.891], [7.207, 5.324, 6.375], [4.494, 0.175, 11.339], [0.965, 4.086, 13.596], [1.989, 2.827, 13.465], [1.83, 5.457, 13.62], [10.686, 1.86, 20.294], [1.886, -0.692, 23.81], [10.63, 7.413, 25.82], [7.106, 5.691, 22.059], [7.108, 6.725, 20.148], [3.633, 0.724, 24.294], [9.997, 4.26, 17.766], [10.661, 0.561, 22.172], [7.134, -0.645, 25.765], [3.403, 8.565, 21.575], [10.631, 5.973, 24.297], [7.408, 4.361, 17.56], [5.312, 5.623, 20.09], [8.862, 4.288, 21.673], [5.381, 7.088, 24.007], [5.7, 8.088, 20.701], [1.925, -0.57, 21.734], [5.295, 0.519, 20.169], [5.382, 8.561, 25.395], [8.893, 4.559, 23.811], [3.632, -0.645, 25.766], [8.879, 7.085, 24.009], [3.648, 2.039, 19.928], [3.647, 0.53, 22.217], [8.965, 0.474, 20.24], [7.128, 7.414, 25.823], [5.382, 1.839, 24.003], [7.134, 4.604, 25.766], [5.382, 3.31, 25.394], [1.875, 4.425, 21.579], [8.944, 5.997, 16.148], [10.635, 4.604, 25.77], [3.632, 4.606, 25.768], [3.633, 7.415, 25.821], [8.893, -0.692, 23.811], [1.884, 4.558, 23.811], [10.634, -0.647, 25.768], [10.426, 6.926, 20.395], [10.67, 3.249, 21.832], [8.882, 1.836, 24.008], [3.683, 5.745, 22.151], [0.405, 8.632, 21.348], [1.449, 9.496, 17.626], [1.882, 7.086, 24.01], [8.874, 5.61, 20.115], [3.8, 6.949, 20.468], [3.631, 5.975, 24.296], [7.13, 5.975, 24.297], [1.882, 8.56, 25.396], [7.688, 0.905, 12.642], [7.164, 3.084, 21.971], [3.318, 9.147, 15.774], [5.387, -0.688, 23.81], [10.634, 2.163, 25.818], [8.883, 8.559, 25.396], [7.13, 2.165, 25.819], [1.885, 1.836, 24.006], [1.885, 3.309, 25.395], [9.059, 9.72, 21.69], [3.634, 2.164, 25.82], [8.509, 8.037, 20.806], [5.414, 4.264, 21.665], [7.131, 0.726, 24.295], [10.573, 5.755, 22.14], [9.003, 9.11, 16.784], [8.886, 3.31, 25.395], [5.217, 9.778, 21.677], [7.126, 0.177, 22.063], [7.126, 1.695, 20.38], [10.634, 0.723, 24.294], [5.383, 4.56, 23.809], [5.485, 9.366, 17.46], [3.591, 3.243, 21.666], [5.512, 2.969, 20.1], [3.433, 8.092, 18.738], [10.269, 1.678, 18.247], [6.56, 5.13, 15.045], [8.844, 2.986, 20.069], [7.166, 7.05, 18.094], [7.117, 9.004, 16.503], [7.281, 5.849, 16.636], [0.894, 6.895, 16.269], [6.974, 10.029, 13.309], [1.928, 0.673, 20.208], [2.181, 4.715, 16.806], [1.888, 6.087, 20.267], [1.83, 3.179, 19.906], [6.862, -0.263, 15.166], [3.857, 4.232, 16.786], [4.397, 3.769, 15.06], [0.254, 5.126, 16.437], [3.98, 2.995, 18.022], [3.503, 0.508, 18.182], [7.412, 1.703, 18.336], [10.388, 7.548, 18.501], [7.992, 8.729, 12.981], [8.849, 2.63, 17.695], [4.85, 5.584, 17.174], [10.326, 4.111, 12.452], [0.214, 4.032, 15.018], [10.723, 8.48, 16.922], [3.704, 9.421, 17.567]]}, "run_times": ["melt and quench of 2 cells with the learned potential PET-MAD, 64 runs (174 atoms): 2,381 to 6,620 s each on 4 vCPUs (AMD EPYC, Intel Xeon).", "r²SCAN relaxation, 127 runs (174 atoms): 99 to 1,526 s each on 16 vCPUs (AMD EPYC, Intel Xeon).", "HSE06 single point, 4 runs (174 atoms): 614 to 946 s each on 16 vCPUs (AMD EPYC, Intel Xeon)."]}